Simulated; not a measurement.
{"formula": "Ba2MnF6", "space_group": "P-3m1", "property": "quasiparticle band gap", "method": {"name": "G₀W₀ from r²SCAN, without phonons or spin–orbit coupling, but for the values that name the coupling", "program": "VASP 6.6.1", "known_error": "In our tests on 16 magnetic insulators of 3d metals, G₀W₀ from r²SCAN missed the measured gap, mostly an optical one, by 0.35 eV on average and by 1.1 at worst, and was usually too narrow."}, "notes": ["The d orbitals of Mn are filled as in the ground state, but neither r²SCAN nor G₀W₀ has a U.", "Whether the gap is direct is judged in the zone of the magnetic cell, which is twice as large as the crystal's primitive cell and folds its bands.", "Excitations within a partly filled d shell can absorb light far below this gap.", "VASP gives the quasiparticle levels, in the ground state's magnetic order, and our own scripts extrapolate them in k-points and basis and interpolate them between k-points.", "The remaining notes are on the crystal's structure and ground state.", "r²SCAN+U can choose the wrong magnetic order, or give one to a crystal that really has none."], "caution": "Some of these results are doubtful; see the notes after them.", "values": {"band_gap_eV": 7.89, "gap_type": "direct, or nearly so", "least_direct_gap_eV": 7.89, "numerical_error_eV": 0.17, "band_gap_with_spin_orbit_eV": 7.88, "band_gap_in_r²SCAN_eV": 3.99, "quasiparticle_weight_at_valence_top": 0.78, "quasiparticle_weight_at_conduction_bottom": 0.86}, "structure": {"cell": {"a": 5.949, "c": 4.426}, "sites": [["Ba", "2d", "1/3", "2/3", 0.2677], ["Mn", "1a", 0, 0, 0], ["F", "6i", 0.1768, 0.8232, 0.7619]], "relaxed_in": "r²SCAN+U (U = 1.7 eV on Mn)", "starting_structure": "a calculated one from the Alexandria database"}, "ground_state": {"method": "r²SCAN+U", "program": "our DFT code", "energy_above_hull_meV_per_atom": 12, "band_gap_eV": 4.94, "magnetic_order": "antiferromagnetic", "kind_of_order_is_decided_in_this_method": false}, "notes_on_the_results": {"notes": ["Other k-points, in another valley or along a flat band, lie so near an edge in energy that whether the gap is direct is too close to tell.", "In r²SCAN+U the conduction-band bottom lies elsewhere.", "By their charge within the atoms' spheres, the states at the top are 75% Mn d and 20% F p, and those at the bottom 27% Ba d. At the bottom, most of the charge lies between the spheres. An empty d level lies within the error of the bottom, so which kind of state is lowest is too close to tell. In these runs r²SCAN's own gap is 3.99 eV, and these two states lie 4.71 eV apart in it. The electrons' permittivity ε∞, in the RPA on r²SCAN's orbitals, is 2.5 on the finest mesh. The quasiparticles' weights Z are 0.78 at the top and 0.86 at the bottom.", "Convergence: meshes of 3 and 8 k-points, with the screening and the empty bands cut off at 100 eV, put the two edge states 7.74 eV apart. Extrapolating the mesh changes that by 0.00 eV, and extrapolating the basis by +0.16 eV. These steps are numerical, and only their sum is G₀W₀'s gap. The basis's effect was found on a coarse mesh, in the chemical cell with parallel spins, with cutoffs of up to 390 eV, and carried to these states by a fit on their orbitals. The gap's numerical error is about ±0.17 eV, mostly from the basis.", "With spin–orbit coupling and the spins along c, the gap is 7.88 eV. The shifts are those of like states in self-consistent r²SCAN+U, at the edges' k-points and others near them in energy. That run has a U of 4 eV, starts from the collinear filling of the d orbitals, and tries no other.", "The remaining notes are on the crystal's structure and ground state.", "The magnetic order is undecided, since the lowest states are too close to rank with confidence.", "The gap depends on the order: in r²SCAN+U and on the same k-points, another state, with a net moment of 5.0 μB per formula unit, has a gap that is 0.17 eV narrower."]}, "run_times": {"this_property": ["Our DFT code, r²SCAN+U single point with band energies (18 atoms, 240 k-points, bands at 1 k-point, spin-polarised): 12 s on 16 vCPUs (AMD EPYC)."]}}